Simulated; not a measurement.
{"formula": "Ba2Eu2SbAsO", "space_group": "I4mm", "property": "magnetic ground state among collinear orders", "method": {"name": "r²SCAN+rVV10", "program": "dft", "known_error": "On compounds whose moments are Eu's in our tests, it told rightly whether a magnet has a net moment or is an antiferromagnet in 40 of 65, gave a net moment to 25 of the 51 antiferromagnets, and gave moments to all 6 that have no magnetic order. Its competing phases and elements may have used any of our builds. Put on one zero, their energies agreed within 0.13 meV per atom in nine of ten, but about one magnetic run in fifty ended in another state."}, "notes": ["The moments are spins alone, and a site's is that within a sphere whose radius is about 0.4 of its atom's shortest bond.", "The values with spin–orbit coupling rest on a further run, with no atom moved and the spins started along c. All the others leave it out.", "The polarisation is averaged over about 0.1 eV.", "r²SCAN can make the volume of a compound of divalent Eu 5% too small."], "caution": "Some of these results are doubtful; see the notes after them.", "values": {"magnetic_order": "ferromagnetic", "kind_of_order_is_decided_in_this_method": false, "net_moment_μB_per_formula_unit": 13.98, "magnetisation_T": 0.78, "site_moments_μB": {"Eu": 6.64, "Sb": -0.06, "As": -0.07, "O": -0.08}, "spin_polarisation_at_fermi_level_percent": 66, "with_spin_orbit": {"sizes_of_spin_moments_μB": {"Eu": 6.6}, "net_spin_moment_μB_per_formula_unit": 13.92}, "without_it_on_the_same_k_points": {"sizes_of_spin_moments_μB": {"Eu": 6.64}, "net_spin_moment_μB_per_formula_unit": 13.97}, "list_of_orders": [{"order": "parallel spins", "energy_meV_per_magnetic_atom": 0}, {"order": "spins opposed in none of the Eu–Eu pairs at 3.47 Å, none at 4.90 Å and all at 8.70 Å", "energy_meV_per_magnetic_atom": 0.3}, {"order": "spins opposed in 1/4 of the Eu–Eu pairs at 3.47 Å, half at 4.90 Å and none at 8.70 Å", "energy_meV_per_magnetic_atom": 21}, {"order": "spins opposed in half of the Eu–Eu pairs at 3.47 Å, half at 4.90 Å and half at 8.70 Å", "energy_meV_per_magnetic_atom": 32}, {"order": "spins opposed in half of the Eu–Eu pairs at 3.47 Å, all at 4.90 Å and none at 8.70 Å", "energy_meV_per_magnetic_atom": 34}]}, "structure": {"cell": {"a": 4.901, "c": 17.407}, "sites": [["Ba", "2a", 0, 0, 0], ["Ba", "2a", 0, 0, 0.3421], ["Eu", "4b", 0, 0.5, 0.1622], ["Sb", "2a", 0, 0, 0.7959], ["As", "2a", 0, 0, 0.5409], ["O", "2a", 0, 0, 0.1595]], "relaxed_in": "r²SCAN+rVV10", "starting_structure": "a calculated one from the Open Quantum Materials Database"}, "ground_state": {"method": "r²SCAN+rVV10", "program": "dft", "energy_above_hull_meV_per_atom": 6}, "notes_on_the_results": {"notes": ["By their coarse meshes of k-points, the list's energies can be several meV off.", "The magnetic order is undecided, since the lowest states are too close to rank with confidence. One of them has opposed spins and no net moment, and the values are for another. The pairs that O bridges at over 140° are Eu–O–Eu at 4.90 Å (178°).", "No state is clearly lower than this one, of those found from nine collinear starts. The list's distances and energies, per Eu, are from rougher runs with fewer k-points, on the structure relaxed from parallel spins. With the full k-points, and relaxed only where that promised a gain, the best other state lies 0.1 meV per Eu lower. That is so slight that parallel spins are shown by convention. The list leaves out further states, from +34 up.", "r²SCAN puts europium's filled 4f states too high, which often closes a gap, and then makes its magnetic order and spin polarisation unreliable. In that functional the crystal's electrons nearly fill whole bands, so the real one may well be a semiconductor.", "Spin–orbit coupling takes the ground state's density of states at the Fermi level from 0.12 to 0.77 per eV per atom. So large a change may come from a sharp peak, and is then unreliable.", "r²SCAN+rVV10 can choose the wrong magnetic order in a metal."]}}